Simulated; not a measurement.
{"formula": "Sr3Ni7B2", "space_group": "R-3m", "property": "relaxed structure and formation energy", "method": {"name": "r²SCAN", "program": "dft", "known_error": "On alloys and other crystals with few anions or none in our tests, it missed measured formation enthalpies by 0.05 eV per atom and volumes by 1.5% on average. Its competing phases and elements may have used any of our builds. Put on one zero, their energies agreed within 0.13 meV per atom in nine of ten, but about one magnetic run in fifty ended in another state."}, "notes": ["A learned potential took the relaxation's first steps, and DFT finished it. No distortion of lower symmetry was looked for, except any that an order of spins or orbitals brings, so the crystal may be unstable against one.", "The hull is built from a list of measured and predicted phases of these elements, in the same method. Most of those were relaxed by a learned potential and then loosely by DFT, which in a few left the potential's cell as it was.", "In our tests the cohesive energies of 22 transition metals missed by 0.4 eV per atom on average, and a compound carries its elements' errors in proportion.", "The states at the Fermi level are averaged over about 0.1 eV.", "A label such as Sr1 counts that element's sites, in the structure's order.", "Our list of phases has no other structure of this formula, so none was compared."], "values": {"formation_energy_eV_per_atom": -0.155, "energy_above_hull_meV_per_atom": 51, "cohesive_energy_eV_per_atom": 4.35, "band_gap_eV": 0.0, "states_at_fermi_level_per_eV_per_atom": 0.22, "unenhanced_sommerfeld_coefficient_mJ_per_K2_per_mol_of_atoms": 0.52, "density_g_per_cm3": 6.68, "volume_Å3_per_atom": 14.41, "magnetic_order": "none", "dimensions_of_bonding": 3, "is_polar": false, "nearest_neighbours_Å": {"Ni–B": 2.01, "Ni–Ni": 2.52, "Sr–Ni": 2.96}, "neighbours": {"Sr1": "12 Ni at 2.96 Å, 6 B at 3.04 Å and 2 Sr at 3.15 Å", "Sr2": "12 Ni (3 at 3.07, 3 at 3.14 and 6 at 3.19 Å) and 4 Sr (1 at 3.15 and 3 at 3.17 Å)", "Ni1": "6 Ni at 2.69 Å and 6 Sr at 3.07 Å [icosahedron]", "Ni2": "2 B at 2.01 and 2.05 Å (97° apart), 6 Ni at 2.52 to 2.74 Å and 5 Sr (2 at 2.96, 1 at 3.14 and 2 at 3.19 Å)", "B": "6 Ni (3 at 2.01 and 3 at 2.05 Å) and 3 Sr at 3.04 Å"}, "lowest_mixture_of_other_formulas": [{"formula": "SrNi12B6", "space_group": "R-3m", "share_of_atoms": 0.528, "formation_energy_eV_per_atom": -0.351, "structure_is_from": "the Materials Project"}, {"formula": "Sr2Ni3", "space_group": "P-3m1", "share_of_atoms": 0.417, "formation_energy_eV_per_atom": -0.048, "structure_is_from": "OQMD"}, {"formula": "Sr", "share_of_atoms": 0.056}], "energy_above_that_mixture_meV_per_atom": 51}, "structure": {"cell": {"a": 5.268, "c": 21.588}, "sites": [["Sr", "3a", 0, 0, 0], ["Sr", "6c", 0, 0, 0.1458], ["Ni", "3b", 0, 0, 0.5], ["Ni", "18h", 0.1596, 0.8404, 0.3954], ["B", "6c", 0, 0, 0.3288]], "relaxed_in": "r²SCAN", "before_relaxation": {"source": "a calculated one, made by putting other elements into a structure from the Materials Project or the Crystallography Open Database and relaxing it with the learned potential PET-OMat", "space_group": "R-3m", "cell": {"a": 5.288, "c": 21.812}, "sites": [["Sr", "3a", 0, 0, 0], ["Sr", "6c", 0, 0, 0.1452], ["Ni", "3b", 0, 0, 0.5], ["Ni", "18h", 0.1603, 0.8397, 0.3955], ["B", "6c", 0, 0, 0.3291]]}}, "notes_on_the_results": {"notes": ["The formation energy is relative to fcc Sr (ferromagnetic in r²SCAN, unlike the real metal; the moments lower that metal by about 8 meV per Sr atom), ferromagnetic fcc Ni and α-rhombohedral B.", "The relaxed crystal is itself among the listed phases, one built by analogy with a form of Ca₃Ni₇B₂.", "No lower state came from starting with parallel spins.", "It has no gap, as the valence and conduction bands overlap, by at least 0.49 eV."]}, "run_times": {"relaxation_and_ground_state": ["The learned potential PET-OMat, first guess at the structure, which DFT may not use (12 atoms): 9 s on 4 vCPUs (AMD EPYC).", "r²SCAN single point, 5 runs (12 atoms): from 10 s (196 k-points, light settings) to 21 s (675 k-points) on 4 vCPUs (AMD EPYC), summing to 79 s.", "r²SCAN relaxation (12 atoms, 245 k-points, 5 steps): 10 s on 16 vCPUs (AMD EPYC).", "r²SCAN single point with band energies, 2 runs (12 atoms, 320 k-points): 13 s (bands at 150 k-points) and 22 s (bands at 522 k-points) on 16 vCPUs (AMD EPYC).", "r²SCAN single point with band energies (12 atoms, 320 k-points, bands at 21 k-points): 17 s on 4 vCPUs (AMD EPYC).", "Together these used 19 vCPU-minutes."]}}